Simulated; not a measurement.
{"formula": "Mg3Ag2In3", "space_group": "R32", "property": "electric field gradients and quadrupole couplings", "method": {"name": "r²SCAN", "program": "dft", "known_error": "In our tests on 74 crystals, 83 quadrupole couplings of various elements lay typically 10% from the measured ones, and within 25% four times in five, though small ones can be far off."}, "notes": ["The gradients are for atoms at rest. Vzz is the tensor's principal value of largest size. A coupling is the size of eQVzz/h, for the isotope's tabulated quadrupole moment Q (Stone, IAEA, INDC(NDS)-0833, 2021).", "Spin–orbit coupling is left out, which can move the gradients at and beside In. In our tests it moved some heavy elements' by next to nothing, and Bi's in Bi₂Se₃ by over half."], "caution": "Some of these results are doubtful; see the notes after them.", "values": {"sites": {"Mg": {"Vzz_1e21_V_per_m2": -1.38, "asymmetry": 0.47, "isotope": "25Mg", "quadrupole_coupling_size_MHz": 6.66, "highest_NQR_line_MHz": 1.92}, "Ag": {"Vzz_1e21_V_per_m2": 3.54, "asymmetry": 0.0}, "In": {"Vzz_1e21_V_per_m2": -13.1, "asymmetry": 0.05, "Vzz_axis": "at 20° to its shortest bond (to Mg)", "isotope": "115In", "quadrupole_coupling_size_MHz": 245, "highest_NQR_line_MHz": 40.8}}}, "structure": {"cell": {"a": 7.856, "c": 9.531}, "sites": [["Mg", "9d", 0.2803, 0, 0], ["Ag", "6c", 0, 0, 0.2389], ["In", "9e", 0.7214, 0, 0.5]], "relaxed_in": "r²SCAN", "starting_structure": "a calculated one from the Alexandria database"}, "ground_state": {"method": "r²SCAN", "program": "dft", "energy_above_hull_meV_per_atom": 53, "magnetic_order": "none"}, "notes_on_the_results": {"notes": ["Among the atoms of In, Vzz lies along 3 different directions.", "By Löwdin's projections, In's p orbital along the axis of Vzz holds 1.17 electrons, and the two across it 0.87 each on average. These counts move charge from anions to cations, so they compare only between sites with like neighbours, and to about 0.03 electron. In our tests such counts followed large changes of a gradient, but not always those of about 10%.", "At Mg and Ag, a coarser mesh of k-points may change the gradient by up to a quarter, or by 0.04 × 10²¹ V/m² where it is small."]}, "run_times": {"this_property": ["r²SCAN single point with electric field gradients (8 atoms, 2,916 k-points): 23 s on 16 vCPUs (AMD EPYC).", "r²SCAN single point with electric field gradients (8 atoms, 1,024 k-points): 48 s on 4 vCPUs (Intel Xeon).", "r²SCAN single point (8 atoms, 9×9×9 k-mesh): 39 s on 4 vCPUs (AMD EPYC).", "Together these used 12 vCPU-minutes."]}}